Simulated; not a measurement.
{"formula": "Sr4Zn2Ga", "space_group": "R-3m", "property": "plasma frequency and Fermi velocity", "method": {"name": "r²SCAN", "program": "The DFT code and BoltzTraP2 26.3.1", "known_error": "In our tests on 28 metals, its plasma frequencies missed the measured ones by 13% in the median and were mostly too high, most of all in the magnets Fe and FeSn, at 1.7 and 2.6 times the measured."}, "notes": ["BoltzTraP2 interpolated the bands from 266 irreducible k-points. The sums over the Fermi surface are at 300 K, without spin–orbit coupling. The plasma frequency is Drude's, unscreened. All electrons are taken to have one mean free path λ, which isn't calculated. Correlations that make electrons heavier are left out."], "structure": {"cell": {"a": 5.493, "c": 27.083}, "sites": [["Sr", "6c", 0, 0, 0.1231], ["Sr", "6c", 0, 0, 0.3737], ["Zn", "6c", 0, 0, 0.2506], ["Ga", "3a", 0, 0, 0]], "relaxed_in": "r²SCAN", "starting_structure": "a calculated one from the Alexandria database"}, "values": {"plasma_frequency_eV": 2.88, "rms_fermi_velocity_1e5_m_per_s": 3.84, "resistivity_times_mean_free_path_1e-16_ohm_m2": 25.4, "lowest_plasma_frequency_eV": 2.57, "highest_plasma_frequency_eV": 3.03, "resistivity_times_mean_free_path_along_best_axis_1e-16_ohm_m2": 22.7, "resistivity_times_mean_free_path_along_worst_axis_1e-16_ohm_m2": 33.4}, "ground_state": {"method": "r²SCAN", "program": "dft", "energy_above_hull_meV_per_atom": 68, "magnetic_order": "none"}, "notes_on_the_results": {"notes": ["The plasma frequency is 3.03 eV in the ab plane and 2.57 along c, with a root mean square of 2.88. On their own k-mesh, these sums have 0.73 states per eV and atom at the Fermi level.", "The resistivity times λ is 22.7 × 10⁻¹⁶ Ω m² in the ab plane and 33.4 along c, with a harmonic mean of 25.4."]}, "run_times": {"this_property": ["r²SCAN single point with band energies, 2 runs (7 atoms, 196 k-points): 17 s (bands at 42 k-points) and 22 s (bands at 98 k-points) on 4 vCPUs (AMD EPYC).", "r²SCAN single point with band energies, 3 runs (7 atoms, 196 k-points): from 10 s (bands at 266 k-points) to 15 s (bands at 320 k-points) on 16 vCPUs (AMD EPYC), summing to 38 s.", "BoltzTraP2, band interpolation and Boltzmann transport, 3 runs (7 atoms, 5 bands): from 2 s (42 irreducible k-points) to 3 s (266 irreducible k-points) on 4 vCPUs (Intel Xeon), summing to 8 s.", "Together these used 13 vCPU-minutes."]}}